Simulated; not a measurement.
{"formula": "BP", "crystal": "BP", "space_group": "F-43m", "property": "how much a point defect lowers the lattice thermal conductivity", "of": {"defect": "Sb on P's site", "site": "4c (0.25, 0.25, 0.25)", "charge": 0, "unpaired_electrons": 0, "guest's_distance_from_that_site_in_r²SCAN_Å": 0.0, "masses_amu": {"Sb": 121.8, "P": 31.0}, "1e20_per_cm3_as_percent_of_the_atoms": 0.12}, "series": ["Defects on P's site in BP, at a charge of 0, as scatterers of heat", "Sb on P's site in BP, at each charge, as a scatterer of heat", "Sb on P's site in different crystals, at a charge of 0, as a scatterer of heat"], "method": {"programs": "VASP 6.6.1 for the forces, phono3py 4.13 for three-phonon scattering and the Boltzmann equation, FourPhonon 1.3 for four-phonon scattering, and our own scripts for the sum over the three lowest branches, isotope scattering (by Tamura's formula), relaxations, force constants and T-matrix", "steps": ["The defect's spin and starting structure were taken from a separate search of ours in VASP, among several structures. By that search's energies in r²SCAN, set against HSE06's band edges, this is its stable charge for Fermi levels from 0 to 1.96 eV above the valence-band top, in a gap of 1.96 eV.", "It was relaxed in r²SCAN in supercells of 64 and 216 sites, and from r²SCAN's structure in HSE06 and in PBEsol in 64, each at that method's own lattice constants. Since one k-point can distort a defect in the small supercell, r²SCAN relaxed it there with 4 symmetric ones, and the force that one alone then leaves was taken out of the other two methods' relaxations. Its distances and stretching constants are given for the large supercell in r²SCAN, and for the small one in the other two.", "In each of those, force constants were calculated for the guest and its first neighbours, and for any far-moved or spin-bearing atoms and their neighbours, by moves of ±0.02 Å, with symmetry used for equivalent atoms. In r²SCAN's small supercell that was done for the nearest 17 atoms, out to about the second neighbours, and every method takes the outer ones' part from there. HSE06 and PBEsol take the change from the small supercell to the large one from r²SCAN. Further out, to about 9 Å, the change in the force constants comes from the defect's strain and the pure crystal's third-order constants.", "Each phonon's rate of scattering is the T-matrix's, which holds to all orders for one defect in an endless crystal (after Mingo and others, 2010). It's averaged over the defect's orientations, multiplied by the concentration, and added to the phonon's other rates. A rate that is given for a frequency is a weighted mean over the phonons within about 12% of it, each scaled to it as the fourth power (or within about 20% and as the square, for the pure crystal's). So near a sharp resonance it can be far from the rate at that very frequency. Mass and bonds interfere, so their separate parts don't add up to the whole. A resonance here is a frequency at which one scattering channel's phase shift rises through an odd multiple of π/2, where that channel scatters as strongly as it can. It may be sharp or very broad, and is counted only if the shift goes on by at least 0.1π before it falls back. The shifts are found with the crystal's spectrum smoothed over about 0.2% of its highest frequency, so a resonance that needs a sharper feature of that spectrum, such as a flat band's edge, isn't counted. In 200 tests on coarser grids of frequencies and wavevectors, 96% gave the same result within 3%. In the others the lowest resonance moved by up to 60%, or was found on only one grid.", "The pure crystal was relaxed in each method, at 0 K and with no thermal expansion. HSE06's was relaxed in r²SCAN with the hybrid's change in the forces and stress added, as found in a supercell of 64 atoms.", "Its harmonic force constants come from moving each atom by ±0.02 Å, in r²SCAN in a supercell of 216 atoms. HSE06's and PBEsol's are those, plus the method's own difference from r²SCAN in 64 atoms. Each supercell has one k-point, away from Γ, and a cutoff of 420 eV. The dipoles' long-range part has VASP's Born charges in PBEsol, and the electronic permittivity in r²SCAN from our DFT code.", "Its third- and fourth-order constants were fitted to the forces in small, randomly shaken supercells, in r²SCAN and in PBEsol. HSE06 has no fit of its own. It takes r²SCAN's, with the third order multiplied by 1.04, the ratio of the two methods' cubic forces in one shaken supercell.", "The conductivity is the lattice's alone, with three-phonon, four-phonon and natural isotope scattering, and is a mean over directions unless one is named. Relaxation times were summed over a mesh of 29,791 wavevectors, except in the three lowest branches, which our own script summed over 6,000 distinct ones that crowd towards Γ. There the three- and four-phonon rates are interpolated, with the three-phonon ones near Γ calculated on meshes two and four times as fine. For longer waves than were calculated, both are taken to fall as the square of the frequency. What the full solution of the Boltzmann equation adds to the relaxation times' result was taken from a mesh of 9,261 wavevectors, and the tunnelling between branches was added."], "known_error": "This method missed our pass mark against measurements at 300 K. For 11 impurities that give few free carriers, r²SCAN's added thermal resistivity is typically off by a factor of 1.6, either way, where the mark was 1.5. The worst three are off by 2.5 to 3, and the conductivity itself typically by 22%. Of 21 pairs of their samples that differ clearly, 15 are in the right order. A twelfth impurity gave no result. The change in the force constants is cut off beyond the nearest atoms, in every method alike. Against r²SCAN's own forces for a frozen sound wave, on ten dopants, that put the bonds' part of the scattering off by about 10% in the middle of the acoustic band, and by a typical factor of 1.5 (2.7 at worst) at the lowest frequencies tested, either way. Against published calculations of 12 defects, r²SCAN's added resistivity is within 40% for nine. For three shallow dopants it's about two to four times smaller than theirs, which we haven't explained."}, "results": {"r²SCAN": {"mean_conductivity_at_300_K_W_per_m_K": {"pure": 452, "1e17 per cm³": 445, "1e18 per cm³": 406, "1e19 per cm³": 296, "1e20 per cm³": 145, "1e21 per cm³": 47.3}, "defects_per_cm3_that_lower_it_by": {"a tenth": 9.9e+17, "half": 2.9e+19}, "with_1e20_defects_per_cm3": {"fall_at_300_K_percent": 68, "added_thermal_resistivity_at_300_K_m_K_per_kW": 4.7, "conductivity_at_300_K_with_part_of_the_scattering_W_per_m_K": {"the change of mass alone": 143, "the change of the bonds alone": 378}, "other_conductivities_W_per_m_K": {"at 200 K": {"pure": 903, "with_defects": 220}, "at 400 K": {"pure": 297, "with_defects": 112}, "at 600 K": {"pure": 177, "with_defects": 79.9}, "with boundaries that limit free paths to 20 nm, at 300 K": {"pure": 34.1, "with_defects": 27.4}, "with boundaries that limit free paths to 100 nm, at 300 K": {"pure": 105, "with_defects": 59.8}, "with boundaries that limit free paths to 1000 nm, at 300 K": {"pure": 272, "with_defects": 93.4}}, "below_which_half_of_the_heat_is_carried_by_relaxation_times_at_300_K": {"frequency_THz": {"pure": 5.7}, "free_path_nm": {"pure": 540}}, "mean_scattering_rates_of_phonons_at_300_K_per_ns": {"1.5 THz": {"by_the_defects": 0.36, "by_their_mass_alone": 0.35, "by_their_bonds_alone": 0.0031, "in_the_pure_crystal": 2.3}, "2 THz": {"by_the_defects": 1.4, "by_their_mass_alone": 1.3, "by_their_bonds_alone": 0.0098, "in_the_pure_crystal": 4.8}, "3 THz": {"by_the_defects": 14, "by_their_mass_alone": 11, "by_their_bonds_alone": 0.056, "in_the_pure_crystal": 7.2}, "4 THz": {"by_the_defects": 200, "by_their_mass_alone": 110, "by_their_bonds_alone": 0.23, "in_the_pure_crystal": 6.8}, "6 THz": {"by_the_defects": 120, "by_their_mass_alone": 170, "by_their_bonds_alone": 3.4, "in_the_pure_crystal": 15}, "8 THz": {"by_the_defects": 82, "by_their_mass_alone": 79, "by_their_bonds_alone": 22, "in_the_pure_crystal": 36}}}, "lowest_resonance": {"frequency_THz": 4.7}, "the_guest's_neighbours": [{"to": "4 B", "distance_Å": 2.17, "stretching_constant_eV_per_Å2": 11.3}], "P's_neighbours_in_the_pure_crystal": [{"to": "4 B", "distance_Å": 1.96, "stretching_constant_eV_per_Å2": 9.3}], "principal_stiffnesses_against_moving_that_atom_alone_eV_per_Å2": {"Sb": [23.4, 23.4, 23.4], "P in the pure crystal": [23.3, 23.3, 23.3]}}, "HSE06": {"mean_conductivity_at_300_K_W_per_m_K": {"pure": 513, "1e17 per cm³": 506, "1e18 per cm³": 462, "1e19 per cm³": 333, "1e20 per cm³": 158, "1e21 per cm³": 51.2}, "defects_per_cm3_that_lower_it_by": {"a tenth": 1e+18, "half": 2.7e+19}, "with_1e20_defects_per_cm3": {"fall_at_300_K_percent": 69, "added_thermal_resistivity_at_300_K_m_K_per_kW": 4.4, "conductivity_at_300_K_with_part_of_the_scattering_W_per_m_K": {"the change of mass alone": 155, "the change of the bonds alone": 420}, "other_conductivities_W_per_m_K": {"at 200 K": {"pure": 1010, "with_defects": 237}, "at 400 K": {"pure": 339, "with_defects": 123}, "at 600 K": {"pure": 202, "with_defects": 88.3}, "with boundaries that limit free paths to 20 nm, at 300 K": {"pure": 35.3, "with_defects": 28.3}, "with boundaries that limit free paths to 100 nm, at 300 K": {"pure": 112, "with_defects": 62.9}, "with boundaries that limit free paths to 1000 nm, at 300 K": {"pure": 305, "with_defects": 99.9}}, "below_which_half_of_the_heat_is_carried_by_relaxation_times_at_300_K": {"frequency_THz": {"pure": 5.9}, "free_path_nm": {"pure": 550}}, "mean_scattering_rates_of_phonons_at_300_K_per_ns": {"1.5 THz": {"by_the_defects": 0.35, "by_their_mass_alone": 0.34, "by_their_bonds_alone": 0.0032, "in_the_pure_crystal": 2.2}, "2 THz": {"by_the_defects": 1.3, "by_their_mass_alone": 1.3, "by_their_bonds_alone": 0.01, "in_the_pure_crystal": 4.2}, "3 THz": {"by_the_defects": 13, "by_their_mass_alone": 11, "by_their_bonds_alone": 0.057, "in_the_pure_crystal": 6.2}, "4 THz": {"by_the_defects": 190, "by_their_mass_alone": 100, "by_their_bonds_alone": 0.24, "in_the_pure_crystal": 6.6}, "6 THz": {"by_the_defects": 110, "by_their_mass_alone": 170, "by_their_bonds_alone": 3.5, "in_the_pure_crystal": 12}, "8 THz": {"by_the_defects": 82, "by_their_mass_alone": 80, "by_their_bonds_alone": 22, "in_the_pure_crystal": 32}}}, "lowest_resonance": {"frequency_THz": 4.6}, "the_guest's_neighbours": [{"to": "4 B", "distance_Å": 2.15, "stretching_constant_eV_per_Å2": 12.3}], "P's_neighbours_in_the_pure_crystal": [{"to": "4 B", "distance_Å": 1.96, "stretching_constant_eV_per_Å2": 10.1}], "principal_stiffnesses_against_moving_that_atom_alone_eV_per_Å2": {"Sb": [24.3, 24.3, 24.3], "P in the pure crystal": [24.1, 24.1, 24.1]}}, "PBEsol": {"mean_conductivity_at_300_K_W_per_m_K": {"pure": 475, "1e17 per cm³": 468, "1e18 per cm³": 427, "1e19 per cm³": 308, "1e20 per cm³": 148, "1e21 per cm³": 48.8}, "defects_per_cm3_that_lower_it_by": {"a tenth": 9.9e+17, "half": 2.7e+19}, "with_1e20_defects_per_cm3": {"fall_at_300_K_percent": 69, "added_thermal_resistivity_at_300_K_m_K_per_kW": 4.7, "conductivity_at_300_K_with_part_of_the_scattering_W_per_m_K": {"the change of mass alone": 145, "the change of the bonds alone": 387}, "other_conductivities_W_per_m_K": {"at 200 K": {"pure": 938, "with_defects": 225}, "at 400 K": {"pure": 314, "with_defects": 114}, "at 600 K": {"pure": 187, "with_defects": 81.5}, "with boundaries that limit free paths to 20 nm, at 300 K": {"pure": 33.5, "with_defects": 27.0}, "with boundaries that limit free paths to 100 nm, at 300 K": {"pure": 104, "with_defects": 59.4}, "with boundaries that limit free paths to 1000 nm, at 300 K": {"pure": 280, "with_defects": 93.8}}, "below_which_half_of_the_heat_is_carried_by_relaxation_times_at_300_K": {"frequency_THz": {"pure": 5.5}, "free_path_nm": {"pure": 600}}, "mean_scattering_rates_of_phonons_at_300_K_per_ns": {"1.5 THz": {"by_the_defects": 0.41, "by_their_mass_alone": 0.39, "by_their_bonds_alone": 0.0041, "in_the_pure_crystal": 2.5}, "2 THz": {"by_the_defects": 1.6, "by_their_mass_alone": 1.5, "by_their_bonds_alone": 0.013, "in_the_pure_crystal": 4.5}, "3 THz": {"by_the_defects": 18, "by_their_mass_alone": 14, "by_their_bonds_alone": 0.075, "in_the_pure_crystal": 5.9}, "4 THz": {"by_the_defects": 330, "by_their_mass_alone": 160, "by_their_bonds_alone": 0.33, "in_the_pure_crystal": 6.4}, "6 THz": {"by_the_defects": 84, "by_their_mass_alone": 120, "by_their_bonds_alone": 6.5, "in_the_pure_crystal": 13}, "8 THz": {"by_the_defects": 76, "by_their_mass_alone": 72, "by_their_bonds_alone": 27, "in_the_pure_crystal": 41}}}, "lowest_resonance": {"frequency_THz": 4.4}, "the_guest's_neighbours": [{"to": "4 B", "distance_Å": 2.16, "stretching_constant_eV_per_Å2": 11.6}], "P's_neighbours_in_the_pure_crystal": [{"to": "4 B", "distance_Å": 1.96, "stretching_constant_eV_per_Å2": 9.5}], "principal_stiffnesses_against_moving_that_atom_alone_eV_per_Å2": {"Sb": [22.4, 22.4, 22.4], "P in the pure crystal": [22.4, 22.4, 22.4]}}}, "agreement": "At 300 K, 1e20 of these defects per cm³ lower the mean conductivity by 68% in r²SCAN, 69% in HSE06 and 69% in PBEsol. So the methods agree closely on the added resistivity, whose largest value is 1.07 times the smallest. Beside that of the P that it replaces, the guest's mean stiffness is 1% higher in r²SCAN, 1% higher in HSE06 and the same in PBEsol. In every method the change of mass alone scatters more than that of the bonds. The lowest resonance is at 4.7 THz in r²SCAN, 4.6 THz in HSE06 and 4.4 THz in PBEsol.", "structure": {"host": {"cell_in_Å": {"r²SCAN": {"a": 4.532}, "HSE06": {"a": 4.516}, "PBEsol": {"a": 4.521}}, "sites_in_r²SCAN": [["B", "4a", 0.0, 0.0, 0.0], ["P", "4c", 0.25, 0.25, 0.25]], "starting_structure": "a measured one from the Crystallography Open Database"}, "the_guest's_place_in_r²SCAN_as_fractions_of_the_cell": [0.25, 0.25, 0.25], "nearby_atoms_in_r²SCAN_in_Å_from_the_guest_with_x_along_a_and_y_in_the_plane_of_a_and_b": [["Sb", 0.0, 0.0, 0.0], ["B", -1.25, -1.25, -1.25], ["B", 1.25, 1.25, -1.25], ["B", 1.25, -1.25, 1.25], ["B", -1.25, 1.25, 1.25], ["P", 2.3, 2.3, -0.01], ["P", -2.3, -2.3, -0.01], ["P", -2.3, -0.01, -2.3], ["P", 0.01, 2.3, -2.3], ["P", 2.3, -0.01, 2.3], ["P", 0.01, -2.3, 2.3], ["P", 2.3, -2.3, 0.01], ["P", -0.01, -2.3, -2.3], ["P", 2.3, 0.01, -2.3], ["P", -2.3, 2.3, 0.01], ["P", -2.3, 0.01, 2.3], ["P", -0.01, 2.3, 2.3]]}, "notes": {"on all the methods": ["These values are for this defect alone, spread at random, with no clusters or precipitates. The higher concentrations may be far more than the crystal can dissolve.", "Spin–orbit coupling is left out.", "In r²SCAN, the added resistivity at 1e20 per cm³ changes by 0.31% without the finest mesh of wavevectors, by relaxation times, and by 0.12% if the second neighbours' own force constants come from the strain alone.", "The pure crystal's own force constants and scattering rates were calculated once beforehand, in 77 core-hours, which the runs below leave out."]}, "run_times": ["r²SCAN relaxation in VASP (64 atoms): 196 s on 32 vCPUs (AMD EPYC).", "r²SCAN relaxation in VASP, 2 runs (64 to 216 atoms): 34 to 543 s each on 16 vCPUs (AMD EPYC, Intel Xeon).", "r²SCAN force constants in VASP, 3 runs (64 to 216 atoms): 307 to 868 s each on 16 vCPUs (AMD EPYC, Intel Xeon).", "the change in the force constants, and the supercell's stability, 4 runs: 1 to 2 s each on 4 vCPUs (Intel Xeon).", "the T-matrix, and the Boltzmann equation in phono3py, 3 runs: 261 to 295 s each on 16 vCPUs (Intel Xeon).", "the scattering's phase shifts, for any resonances, 3 runs: 91 to 115 s each on 16 vCPUs (Intel Xeon).", "HSE06 relaxation in VASP (64 atoms): 143 s on 16 vCPUs (AMD EPYC).", "HSE06 force constants in VASP (64 atoms): 623 s on 16 vCPUs (AMD EPYC).", "PBEsol relaxation in VASP (64 atoms): 25 s on 16 vCPUs (Intel Xeon).", "PBEsol force constants in VASP (64 atoms): 219 s on 16 vCPUs (AMD EPYC)."]}